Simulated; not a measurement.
{"formula": "LaGa2Al3", "space_group": "C2/m", "property": "orbital make-up of the electronic states", "method": {"name": "r²SCAN, with Löwdin's projections of the states", "program": "our DFT code", "known_error": "In our tests on 61 crystals, our DFT code and VASP agreed within 0.05 eV on a centre and 1 point on a share nine times in ten, but another choice of orbitals often changes a share by 10 to 60% of itself, and typically moves a centre by 0.1 eV, or by 0.3 for an early metal's d and 0.7 for a metal's p."}, "notes": ["Our DFT code projects the states on free atoms' orbitals, made orthogonal by Löwdin's method, and our own script averages over energy, so counts and shares are approximate.", "A shell's centre is the mean energy of the middle 80% of its filled states, over all its element's atoms, and its marks are the means around their 10% and 90% points. Its count includes its share of the bonds, so a formally empty shell has one too.", "Energies are from the Fermi level, and states are counted down to −12 eV, or −17 for La 5d, Ga 4s, Ga 4p and Al 3p. A shell may have gaps between its marks, so its centre is a mean and needn't be a level. Weight in a distant band can pull a mark far out, and the centre too.", "Densities of states are of both spins, and are converged to about 5%, except beside narrow peaks and in dips. Those at the Fermi level are averaged over about 0.1 eV, so beside a steep edge they take in its tail.", "The rest of the states lies in shells that aren't named, such as most elements' outer s, or in no orbital, as between the atoms. Most metals' empty p shells aren't projected on, so their neighbours' counts and shares take in part of that weight.", "The d shell of La is wide enough to take in part of the neighbours' states, so its weight in the filled states and at the Fermi level can be too high.", "The f shell of La is empty in the free atom, so its count is mixed in from other states, and its weight in the filled states and at the Fermi level depends much on the projection."], "values": {"filled_shells": {"La 5d": {"electrons_per_atom": 2.2, "centre_eV": -2.36, "lower_mark_eV": -6.6, "upper_mark_eV": -0.4}, "La 4f": {"electrons_per_atom": 0.2, "centre_eV": -1.5, "lower_mark_eV": -4.5, "upper_mark_eV": -0.2}, "Ga 4s": {"electrons_per_atom": 1.0, "centre_eV": -6.73, "lower_mark_eV": -9.7, "upper_mark_eV": -2.3}, "Ga 4p": {"electrons_per_atom": 2.2, "centre_eV": -3.3, "lower_mark_eV": -7.3, "upper_mark_eV": -0.8}, "Al 3p": {"electrons_per_atom": 1.9, "centre_eV": -4.12, "lower_mark_eV": -8.8, "upper_mark_eV": -0.9}}, "states_at_the_fermi_level_per_eV_per_atom": 0.37, "mean_states_per_eV_per_atom_in_ranges_from_the_fermi_level": {"−1.5 to 0 eV": 0.37, "−0.3 to 0 eV": 0.34, "0 to 0.3 eV": 0.39, "0 to 1.5 eV": 0.53}, "shares_at_the_fermi_level_percent": {"Al 3p": 29, "La 5d": 26, "Ga 4p": 19, "La 4f": 5, "Ga 4s": 4, "the rest": 17}, "states_at_the_fermi_level_per_eV_per_atom_of_its_element": {"La 5d": 0.57, "La 4f": 0.11, "Ga 4s": 0.046, "Ga 4p": 0.21, "Al 3p": 0.22}}, "structure": {"cell": {"a": 16, "b": 4.281, "c": 8.068, "beta": 119.4}, "sites": [["La", "4i", 0.152, 0, 0.0666], ["Ga", "4i", 0.1903, 0, 0.6973], ["Ga", "4i", 0.4789, 0, 0.8336], ["Al", "4i", 0.0383, 0, 0.3684], ["Al", "4i", 0.3095, 0, 0.5433], ["Al", "4i", 0.4133, 0, 0.3282]], "relaxed_in": "r²SCAN", "starting_structure": "a calculated one from the Alexandria database"}, "ground_state": {"method": "r²SCAN", "program": "our DFT code", "energy_above_hull_meV_per_atom": 78, "magnetic_order": "none"}, "notes_on_the_results": {"notes": ["Within 1.5 eV of the Fermi level the density of states, per eV and atom and averaged over about 0.1 eV, is highest (0.78) at +1.45 eV. Within 1.5 eV of the Fermi level it is lowest (0.30) at −1.20 eV."]}, "run_times": {"this_property": ["Our DFT code, r²SCAN single point with density of states (12 atoms, 405 k-points, 2,560-point k-mesh for the density of states): 66 s on 16 vCPUs (AMD EPYC)."]}}